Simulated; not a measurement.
{"formula": "PdF2", "space_group": "P2_1/c", "property": "orbital make-up of the electronic states", "method": {"name": "r²SCAN+rVV10, with Löwdin's projections of the states", "program": "our DFT code", "known_error": "In our tests on 61 crystals, our DFT code and VASP agreed within 0.05 eV on a centre and 1 point on a share nine times in ten, but another choice of orbitals often changes a share by 10 to 60% of itself, and typically moves a centre by 0.1 eV, or by 0.3 for an early metal's d and 0.7 for a metal's p."}, "notes": ["Our DFT code projects the states on free atoms' orbitals, made orthogonal by Löwdin's method, and our own script averages over energy, so counts and shares are approximate.", "A shell's centre is the mean energy of the middle 80% of its filled states, over all its element's atoms, and its marks are the means around their 10% and 90% points. Its count includes its share of the bonds, so a formally empty shell has one too.", "What a shell has below the lowest energy that is counted, as in the 2s bands of N, O and F, is left out, so its count can be short.", "Energies are from the valence-band top, and states are counted down to −12 eV. A shell may have gaps between its marks, so its centre is a mean and needn't be a level. Weight in a distant band can pull a mark far out, and the centre too.", "The shares of the highest filled and the lowest empty state are means over any states that are degenerate with them. Those within 0.3 eV can differ, since a flatter band nearby can outweigh that state.", "The rest of the states lies in shells that aren't named, such as most elements' outer s, or in no orbital, as between the atoms. Most metals' empty p shells aren't projected on, so their neighbours' counts and shares take in part of that weight."], "caution": "The crystal's structure or ground state is in some doubt; see the notes after the results.", "structure": {"cell": {"a": 4.103, "b": 3.761, "c": 5.624, "beta": 111.98}, "sites": [["Pd", "2a", 0, 0, 0], ["F", "4e", 0.272, 0.2358, 0.8178]], "relaxed_in": "r²SCAN+rVV10", "starting_structure": "a calculated one from the Open Quantum Materials Database"}, "values": {"filled_shells": {"Pd 4d": {"electrons_per_atom": 8.4, "centre_eV": -1.61, "lower_mark_eV": -6.1, "upper_mark_eV": -0.4}, "F 2p": {"electrons_per_atom": 5.5, "centre_eV": -5.2, "lower_mark_eV": -6.9, "upper_mark_eV": -2.6}}, "shares_within_0.3_eV_of_the_valence_band_top_percent": {"Pd 4d": 77, "F 2p": 16, "the rest": 8}, "shares_within_0.3_eV_of_the_conduction_band_bottom_percent": {"Pd 4d": 68, "F 2p": 26, "the rest": 6}, "shares_of_the_highest_filled_state_percent": {"Pd 4d": 67, "F 2p": 21, "the rest": 12}, "shares_of_the_lowest_empty_state_percent": {"Pd 4d": 71, "F 2p": 23, "the rest": 6}}, "ground_state": {"method": "r²SCAN+rVV10", "program": "our DFT code", "energy_above_hull_meV_per_atom": 74, "magnetic_order": "none"}, "notes_on_the_results": {"notes": ["The remaining notes are on the crystal's structure and ground state.", "The crystal lies 74 meV per atom above another structure of this formula, a measured one (COD 1008246) in space group Pa-3.", "Another structure of this formula, a measured one (COD 2310524) in space group P4_2/mnm, lies 56 meV per atom below the crystal.", "In our tests on compounds of Rh, Ir, Pd, Pt or Au with oxygen or a halogen, so narrow a gap in r²SCAN+rVV10 was typically 45 to 65% narrower than HSE06's, which may itself be too wide."]}, "run_times": {"this_property": ["Our DFT code, r²SCAN+rVV10 single point with density of states (6 atoms, 384 k-points, 2,475-point k-mesh for the density of states): 9 s on 16 vCPUs (AMD EPYC)."]}}